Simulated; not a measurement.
{"film": "amorphous SiO₂ of ordinary density, built by bond switching", "guest": "Mo", "method": "Plane-wave PAW DFT in our DFT code, at Γ, in fixed periodic cells with one added atom of the guest. Many starts were proposed by a learned potential, and r²SCAN found every structure here, with a cutoff of 330 eV, coarse grids and a held total spin. Energies are single points at those structures, with a free spin and the program's search for lower electronic states, in r²SCAN, r²SCAN+rVV10 and PBEsol at 570 eV, and in HSE06 and DD-PBE0 at 510 eV. (The cutoffs are smooth, and the program's warnings quote their upper ends, 10% higher.) Another method may prefer another site, spin or path than r²SCAN's. DD-PBE0 is PBE0 with 1/ε∞ of exact exchange, here 0.47. A full shell with a wide gap was tested for a magnetic state only in r²SCAN. There is no spin–orbit coupling, and no thermal or zero-point term. A cell's highest filled and lowest empty Kohn–Sham levels are given where they lie at the guest, shifted for its images, which can put them outside the gap.", "cells": "The film is modelled by 5 periodic cells, with no surface, which were chosen from 12 for a low energy and a wide gap. Each was built from chosen groups, with no dangling bond, by Wooten, Winer and Weaire's bond switching on our own rough springs, at a chosen 2.2 g/cm³, so its chemistry is assumed, and a deposited film has more defects. The learned potential PET-MAD-S 1.6 then relaxed each, with or without a brief anneal, and kept whichever of 50 or more local disturbances lowered it, and r²SCAN+rVV10 relaxed it to zero stress. This record uses 2 of them.", "check_against_measurements": "We found no measured energy of solution or charge level to check these against. Ten ions' bonds in silica, two silicate glasses and As₂Se₃ were a mean of 3.7% from those in X-ray absorption, and mostly too long, which missed our mark of 3%. The measured ions have compensating charges nearby, which these lack, and six are in a glass of another composition.", "known_errors": "Cells scatter by a median 0.14 eV, and in 10 trials another seed's first search moved the stablest energy by a mean of 0.15 eV (each about 6% of a typical one), and at worst by 0.65 eV. In cells four times as large, 9 energies at charge +1 moved by a mean of 0.02 eV (about 1%), 16 at +2 by 0.10 eV (2%), and 10 at higher charges by 0.25 eV (5%), and at worst by 0.53 eV. About a tenth of charged sites have a potential that is centred away from the guest, and can be further off. VASP's r²SCAN, at the same structures, differed from 21 energies of solution by a mean of 0.04 eV (1.5%). A search twice as hard found a site over 0.1 eV lower for 16 of 81 charges, and ended that much higher for 3. Real films have rarer and deeper sites, and other defects, than a few small cells do, and their density may differ.", "film_alone": {"atoms_in_a_cell": {"Si": 36, "O": 72}, "density_g_per_cm3": 2.27, "r²SCAN_permittivity_at_Γ_as_a_median_of_three_cells": {"static": 3.81, "optical": 2.13}, "gap_at_Γ_eV": {"r²SCAN": 6.45, "r²SCAN+rVV10": 6.32, "PBEsol": 5.72, "HSE06": 7.55, "DD-PBE0": 10.63}}, "definitions": "An energy of solution is that of moving one atom from its own crystal (bcc Mo, relaxed in each semilocal method on a dense mesh), or from the vacuum, to the lowest site found in a cell. Any electrons go to or from the middle of that method's gap. A real contact sets another Fermi level, and each eV higher adds the charge × 1 eV, so a negative energy needn't mean that the metal dissolves. A charge is the whole cell's, and needn't be the guest's oxidation state. Its images are corrected by Kumagai and Oba's scheme. Charges from 0 to +3 were tried. A learned potential relaxed over 100 starts in a cell, in its voids and its bonds, and at each charge r²SCAN relaxed the lowest few and some others. The guest replaces no atom, so a slow reaction with the film could end lower. A charge has values only if r²SCAN leaves no loose electron, hole or spin in the film in at least half of the cells, though the film's own bonds may take up or give a pair of electrons. A level under 0 or over the gap lies in a band. Two of the film's atoms count as bonded up to 0.33 Å over their covalent radii's sum, unless both are Si, Ge, B or P and they share two or more N, O or C neighbours. A bond is listed as broken or made only if their distance also changes by over 0.5 Å, and a metal's contacts with metals, Si or Ge aren't listed.", "stablest_charge_at_mid-gap": {"r²SCAN": "+1", "r²SCAN+rVV10": "+1", "PBEsol": "+1", "HSE06": "+1", "DD-PBE0": "+1"}, "its_mean_energy_of_solution_eV": {"from_its_crystal": {"r²SCAN": 4.17, "r²SCAN+rVV10": 4.13, "PBEsol": 5.53}, "from_the_free_atom": {"r²SCAN": -1.44, "r²SCAN+rVV10": -1.85, "PBEsol": -1.59, "HSE06": -1.54, "DD-PBE0": -1.93}}, "references'_moments_μB": {"the_free_atom": 6.0}, "mean_charge_levels_over_the_valence_edge_eV": {"r²SCAN": {"+3/+2": -0.08, "+2/+1": 2.35, "+1/0": 3.74}, "r²SCAN+rVV10": {"+3/+2": -0.07, "+2/+1": 2.38, "+1/0": 3.74}, "PBEsol": {"+3/+2": 0.0, "+2/+1": 2.36, "+1/0": 2.92}, "HSE06": {"+3/+2": 0.69, "+2/+1": 3.2, "+1/0": 4.64}, "DD-PBE0": {"+3/+2": 2.34, "+2/+1": 5.08, "+1/0": 6.77}}, "methods_agree_on": {"the_stablest_charge": true, "the_sign_from_its_crystal": true, "the_sign_from_the_free_atom": true}, "by_charge": {"0": {"mean_from_its_crystal_eV": {"r²SCAN": 4.7, "r²SCAN+rVV10": 4.71, "PBEsol": 5.59}, "mean_from_the_free_atom_eV": {"r²SCAN": -0.92, "r²SCAN+rVV10": -1.27, "PBEsol": -1.52, "HSE06": -0.68, "DD-PBE0": -0.48}, "r²SCAN_lowest_sites": {"cell 1": {"from_its_crystal_eV": 4.97, "film's_bonds_changed": {"broken": {"Si–O": 1}}, "neighbours_Å": "O 1.95, O 2.43, Si 2.49", "guest's_Bader_charge_e": 0.95, "cell's_moment_μB": 4.0, "guest's_Hirshfeld_moment_μB": 3.59, "highest_filled_level": {"over_the_film's_valence_edge_eV": 3.43, "share_on_the_guest": 0.76}, "lowest_empty_level": {"over_the_film's_valence_edge_eV": 5.8, "share_on_the_guest": 0.74}, "atoms_within_3.6_Å_of_the_guest_xyz": "O 0.69 1.53 -0.99; O -0.53 -2.21 0.86; Si -0.78 1.64 1.71; O 0.62 -2.79 -1.31; Si 0.76 -3.08 0.27; O -1.02 0.61 2.97; O 2.14 -2.45 0.83; Si 0.44 3.03 -1.45; O -2.24 2.33 1.34"}, "cell 2": {"from_its_crystal_eV": 4.42, "film's_bonds_changed": {"broken": {"Si–O": 1}}, "neighbours_Å": "O 1.96, O 2.42, O 2.43, Si 2.51", "guest's_Bader_charge_e": 1.03, "cell's_moment_μB": 4.0, "guest's_Hirshfeld_moment_μB": 3.42, "highest_filled_level": {"over_the_film's_valence_edge_eV": 3.4, "share_on_the_guest": 0.69}, "lowest_empty_level": {"over_the_film's_valence_edge_eV": 5.9, "share_on_the_guest": 0.67}, "atoms_within_3.6_Å_of_the_guest_xyz": "O 0.58 -1.31 1.33; O 2.10 0.93 0.75; O 0.28 2.39 -0.36; Si -1.45 -1.55 -1.34; Si 1.90 2.38 0.04; Si 1.88 -2.21 1.16; O -0.97 2.58 1.91; Si -0.94 3.21 0.43; O -0.30 1.14 -3.23; O -3.02 -1.49 -0.82; O 1.86 -2.95 -0.27; O -1.45 -1.24 -2.96; O -2.52 -1.69 1.82"}}}, "+1": {"mean_from_its_crystal_eV": {"r²SCAN": 4.17, "r²SCAN+rVV10": 4.13, "PBEsol": 5.53}, "mean_from_the_free_atom_eV": {"r²SCAN": -1.44, "r²SCAN+rVV10": -1.85, "PBEsol": -1.59, "HSE06": -1.54, "DD-PBE0": -1.93}, "r²SCAN_lowest_sites": {"cell 1": {"from_its_crystal_eV": 4.23, "charge_correction_in_that_eV": 0.43, "film's_bonds_changed": "none", "neighbours_Å": "O 2.30, O 2.32", "guest's_Bader_charge_e": 0.9, "cell's_moment_μB": 5.0, "guest's_Hirshfeld_moment_μB": 4.6, "highest_filled_level": {"over_the_film's_valence_edge_eV": 1.74, "share_on_the_guest": 0.83}, "lowest_empty_level": {"over_the_film's_valence_edge_eV": 4.91, "share_on_the_guest": 0.43}, "atoms_within_3.6_Å_of_the_guest_xyz": "O -0.24 -1.95 -1.20; O -0.09 2.14 0.88; Si -0.24 3.14 -0.43; O 1.07 2.81 -1.29; Si -1.83 -2.20 -1.67; O -2.81 -1.81 -0.46; O -1.63 2.87 -1.18; O -0.19 1.30 3.27; O 2.25 -2.65 -0.84"}, "cell 2": {"from_its_crystal_eV": 4.12, "charge_correction_in_that_eV": 0.44, "film's_bonds_changed": "none", "neighbours_Å": "O 2.30, O 2.31", "guest's_Bader_charge_e": 0.89, "cell's_moment_μB": 5.0, "guest's_Hirshfeld_moment_μB": 4.59, "highest_filled_level": {"over_the_film's_valence_edge_eV": 1.89, "share_on_the_guest": 0.82}, "lowest_empty_level": {"over_the_film's_valence_edge_eV": 4.99, "share_on_the_guest": 0.37}, "atoms_within_3.6_Å_of_the_guest_xyz": "O -2.24 0.24 0.47; O 2.22 -0.23 -0.60; O 1.02 0.39 -2.88; O -1.97 1.78 -1.59; Si 2.30 -0.37 -2.28; Si -2.92 1.59 -0.30; Si -2.96 -0.69 1.68; Si 3.53 -0.41 0.46"}}}, "+2": {"mean_from_its_crystal_eV": {"r²SCAN": 5.05, "r²SCAN+rVV10": 4.91, "PBEsol": 6.03}, "mean_from_the_free_atom_eV": {"r²SCAN": -0.57, "r²SCAN+rVV10": -1.07, "PBEsol": -1.09, "HSE06": -0.96, "DD-PBE0": -1.7}, "r²SCAN_lowest_sites": {"cell 1": {"from_its_crystal_eV": 5.04, "charge_correction_in_that_eV": 1.63, "film's_bonds_changed": "none", "neighbours_Å": "O 2.17, O 2.18, O 2.26, O 2.33", "guest's_Bader_charge_e": 1.51, "cell's_moment_μB": 4.0, "guest's_Hirshfeld_moment_μB": 3.55, "highest_filled_level": {"over_the_film's_valence_edge_eV": -0.17, "share_on_the_guest": 0.8}, "lowest_empty_level": {"over_the_film's_valence_edge_eV": 2.64, "share_on_the_guest": 0.7}, "atoms_within_3.6_Å_of_the_guest_xyz": "O 0.96 -1.57 -1.14; O -0.04 1.79 1.23; O 2.09 -0.40 0.74; O -1.95 -0.09 -1.28; Si 2.53 -1.23 -0.65; O -0.83 2.16 -1.74; O -1.22 -2.88 1.01; Si -2.04 1.25 -2.29; O 2.48 2.13 0.64; Si 1.16 2.98 0.98; Si -1.35 2.22 2.17; Si 3.07 0.83 1.39; Si 0.23 -2.86 -1.96; Si -2.59 -1.59 -1.71; O -2.69 1.84 1.34; O -1.30 -2.42 -2.21; O 3.16 -0.15 -1.63"}, "cell 2": {"from_its_crystal_eV": 5.05, "charge_correction_in_that_eV": 1.67, "film's_bonds_changed": "none", "neighbours_Å": "O 2.22, O 2.25, O 2.28, O 2.38", "guest's_Bader_charge_e": 1.51, "cell's_moment_μB": 4.0, "guest's_Hirshfeld_moment_μB": 3.57, "highest_filled_level": {"over_the_film's_valence_edge_eV": -0.27, "share_on_the_guest": 0.81}, "lowest_empty_level": {"over_the_film's_valence_edge_eV": 2.28, "share_on_the_guest": 0.71}, "atoms_within_3.6_Å_of_the_guest_xyz": "O -0.87 0.89 1.83; O 0.77 -0.99 -1.87; O -0.36 -2.16 0.62; O -0.43 2.34 -0.14; O -1.79 -1.08 -2.09; Si -1.42 2.37 1.21; O -2.74 -1.24 0.33; O 2.50 1.24 -1.22; Si -1.88 -2.19 1.31; O 1.99 -2.50 -0.07; Si 2.23 -1.82 -1.50; Si -0.48 -1.36 -3.00; Si 0.71 -3.41 0.32; O -1.76 -1.42 2.71; Si -1.48 0.07 3.21"}}}, "+3": {"mean_from_its_crystal_eV": {"r²SCAN": 8.35, "r²SCAN+rVV10": 8.15, "PBEsol": 8.88}, "mean_from_the_free_atom_eV": {"r²SCAN": 2.73, "r²SCAN+rVV10": 2.16, "PBEsol": 1.76, "HSE06": 2.12, "DD-PBE0": 1.27}, "r²SCAN_lowest_sites": {"cell 1": {"from_its_crystal_eV": 8.5, "charge_correction_in_that_eV": 3.72, "film's_bonds_changed": "none", "neighbours_Å": "O 2.00, O 2.02, O 2.07, O 2.13", "guest's_Bader_charge_e": 1.96, "cell's_moment_μB": 3.0, "guest's_Hirshfeld_moment_μB": 2.6, "lowest_empty_level": {"over_the_film's_valence_edge_eV": -0.52, "share_on_the_guest": 0.71}, "atoms_within_3.6_Å_of_the_guest_xyz": "O 0.48 0.08 -1.94; O -1.91 -0.27 0.58; O 0.15 1.92 0.77; O -0.28 -1.90 -0.92; Si 0.17 -1.53 -2.47; O -0.97 -2.53 1.34; Si -2.95 0.91 -0.14; Si 0.01 -3.13 0.19; O -2.59 0.82 -1.69; Si -2.43 -1.85 1.10; Si 1.58 2.34 1.63; O 1.56 -2.84 0.49; O -2.44 2.31 0.43; Si 0.67 1.43 -3.00; Si -1.11 3.12 0.83; O 2.80 1.88 0.70"}, "cell 2": {"from_its_crystal_eV": 8.2, "charge_correction_in_that_eV": 3.64, "film's_bonds_changed": "none", "neighbours_Å": "O 2.10, O 2.13, O 2.15, O 2.18, O 2.22", "guest's_Bader_charge_e": 1.99, "cell's_moment_μB": 3.0, "guest's_Hirshfeld_moment_μB": 2.57, "highest_filled_level": {"over_the_film's_valence_edge_eV": -2.16, "share_on_the_guest": 0.61}, "lowest_empty_level": {"over_the_film's_valence_edge_eV": -0.04, "share_on_the_guest": 0.71}, "atoms_within_3.6_Å_of_the_guest_xyz": "O -0.29 -0.04 2.08; O 1.68 -1.18 -0.57; O 1.22 1.75 0.19; O -1.97 0.74 0.60; O -0.65 -1.93 -0.88; Si 0.84 -2.68 -0.53; O -0.99 2.68 -0.78; O 1.73 0.75 -2.32; Si -1.96 0.38 2.24; Si 0.20 3.09 0.23; Si 2.77 -0.16 -1.44; Si -2.43 2.12 -0.28; O 0.62 -3.13 0.99; O -0.28 2.96 1.74; Si 0.63 -0.70 3.38; Si 2.89 1.98 0.52; O 3.48 0.71 -0.28"}}}}, "run_times": ["the guest's starting places, by geometry alone, 2 runs: 9 to 10 s each on 4 vCPUs (AMD EPYC).", "relaxations with a learned potential, and not DFT, 16 runs (109 atoms): 5 to 25 s each on one shared H100.", "relaxations at each charge, in r²SCAN at the searches' cutoff, in our DFT code, 2 runs (109 atoms): 3,063 to 4,003 s each on 16 vCPUs (AMD EPYC 9755, Intel Xeon 6975P-C).", "single points in r²SCAN, then r²SCAN+rVV10, then PBEsol, with the search for lower states, in our DFT code, 10 runs (108 to 109 atoms): 51 to 505 s each on 8 vCPUs (AMD EPYC, AMD EPYC 9755, Intel Xeon).", "single points in HSE06, then DD-PBE0, with the search for lower states, in our DFT code, 2 runs (108 atoms): 14 to 21 s each on one H200.", "relaxations at each charge, in r²SCAN at the searches' cutoff, in our DFT code (109 atoms): 2,218 s on 4 vCPUs (Intel Xeon).", "single points in HSE06, then DD-PBE0, with the search for lower states, in our DFT code, 8 runs (109 atoms): 27 to 51 s each on one H100.", "relaxations of the film with the guest taken out, in r²SCAN at the searches' cutoff, in our DFT code, 2 runs (108 atoms): 150 to 162 s each on 4 vCPUs (AMD EPYC 9755).", "the free atom in r²SCAN, in our DFT code (1 atoms): 24 s on 8 vCPUs (AMD EPYC).", "the free atom in r²SCAN+rVV10, in our DFT code (1 atoms): 32 s on 8 vCPUs (AMD EPYC).", "the free atom in PBEsol, in our DFT code (1 atoms): 15 s on 8 vCPUs (AMD EPYC).", "the free atom in HSE06, in our DFT code (1 atoms): 23 s on 8 vCPUs (AMD EPYC).", "the free atom in DD-PBE0, in our DFT code (1 atoms): 33 s on 8 vCPUs (AMD EPYC).", "the guest's own crystal, relaxed in r²SCAN, in our DFT code (1 atoms): 11 s on 8 vCPUs (AMD EPYC).", "the guest's own crystal, relaxed in r²SCAN+rVV10, in our DFT code (1 atoms): 14 s on 8 vCPUs (AMD EPYC).", "the guest's own crystal, relaxed in PBEsol, in our DFT code (1 atoms): 8 s on 8 vCPUs (AMD EPYC)."]}